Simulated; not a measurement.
{"formula": "NaFeO2", "space_group": "R-3m", "property": "magnetic ground state among collinear orders", "method": {"name": "r²SCAN+U (U = 2.5 eV on Fe)", "program": "dft", "known_error": "On oxides and halides with a U in our tests, it told rightly whether a magnet has a net moment or is an antiferromagnet in 158 of 184, missed measured ordered moments by 0.3 μB on average, and gave an order to 10 of 11 that really have none. Its competing phases and elements may have used one too. Put on one zero, their energies agreed within 0.13 meV per atom in nine of ten, but about one magnetic run in fifty ended in another state."}, "notes": ["The moments are spins alone, and a site's is that within a sphere whose radius is about 0.4 of its atom's shortest bond.", "In our tests on oxides, the gap in r²SCAN with a U missed measured ones by 0.5 eV on average, and was about as often too wide as too narrow."], "caution": "Some of these results are doubtful; see the notes after them.", "structure": {"cell": {"a": 3.029, "c": 16.04}, "sites": [["Na", "3a", 0, 0, 0], ["Fe", "3b", 0, 0, 0.5], ["O", "6c", 0, 0, 0.2344]], "relaxed_in": "r²SCAN+U (U = 2.5 eV on Fe)", "starting_structure": "a calculated one from the Materials Project"}, "values": {"magnetic_order": "antiferromagnetic", "kind_of_order_is_decided_in_this_method": true, "net_moment_μB_per_formula_unit": 0.0, "site_moments_μB": {"Fe": [4.03, -4.03], "O": [0.32, -0.32]}, "list_of_orders": [{"order": "the ground state's order (spins opposed in none of the Fe–Fe pairs at 3.03 Å and all at 5.63 Å)", "energy_meV_per_magnetic_atom": -1.2}, {"order": "spins opposed in none of the Fe–Fe pairs at 3.03 Å and half at 5.63 Å", "energy_meV_per_magnetic_atom": -0.6}, {"order": "parallel spins", "energy_meV_per_magnetic_atom": 0}, {"order": "spins opposed in 1/3 of the Fe–Fe pairs at 3.03 Å and 1/6 at 5.63 Å", "energy_meV_per_magnetic_atom": 2.5}]}, "measured": ["The measured magnetic order is antiferromagnetic, in two-up, two-down stripes within the iron layers, at 3.5 K, by neutron diffraction, on a powder (McQueen et al., arXiv:cond-mat/0703195, 2007).", "A real order can be non-collinear, or repeat over a longer distance than any of the few arrangements that are calculated.", "Measured: saturation moment per atom 1.25 μB (in a saturating field, pulsed-field magnetization to 25 T)."], "ground_state": {"method": "r²SCAN+U", "program": "dft", "energy_above_hull_meV_per_atom": 0}, "notes_on_the_results": {"notes": ["By their coarse meshes of k-points, the list's energies can be several meV off.", "Spins are parallel out to 5.25 Å, and opposed in all of the Fe–Fe pairs at 5.63 Å and in none at 6.06 Å. The spins form alternating (001) layers, 5.3 Å apart.", "This is the lowest state found from nine collinear starts. The list's distances and energies, per Fe, are from rougher runs with fewer k-points, on the structure relaxed from parallel spins. With the full k-points, and relaxed only where that promised a gain, this state lies 1.2 meV per Fe below parallel spins. Relaxing this order promised next to no gain, so its structure is the one to which the parallel start relaxed. The list leaves out further states, from +11.8 up."]}}